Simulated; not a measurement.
{"formula": "MnFe2I8", "space_group": "C2/m", "property": "altermagnetism and spin splitting", "method": {"name": "r²SCAN+U+rVV10 (U = 1.7 eV on Mn and 2.5 eV on Fe)", "program": "dft", "known_error": "Its classing of a given order agreed with a second analysis for all 137 antiferromagnets in our tests, so it is as sure as the calculated order and structure."}, "notes": ["The values leave out spin–orbit coupling.", "The remaining notes are on the crystal's structure and ground state.", "In our tests on five chlorides and bromides, the gap in r²SCAN with a U was up to 1.5 eV too narrow.", "With spin–orbit coupling a gap in r²SCAN+U+rVV10 is usually too narrow, so it needn't be nearer the real one than the gap without.", "r²SCAN+U+rVV10 can choose the wrong magnetic order, or give one to a crystal that really has none."], "caution": "The crystal's structure or ground state is in some doubt; see the notes after the results.", "values": {"is_altermagnet": false, "largest_spin_moment_within_a_sphere_μB": 4.58}, "structure": {"cell": {"a": 14.426, "b": 8.526, "c": 6.811, "beta": 92.02}, "sites": [["Mn", "2a", 0, 0, 0], ["Fe", "4i", 0.1722, 0, 0.6245], ["I", "4i", 0.1711, 0, 0.2471], ["I", "4i", 0.339, 0, 0.7395], ["I", "8j", 0.0832, 0.2384, 0.7593]], "relaxed_in": "r²SCAN+U+rVV10 (U = 1.7 eV on Mn and 2.5 eV on Fe)", "starting_structure": "a calculated one from the Alexandria database"}, "ground_state": {"method": "r²SCAN+U+rVV10", "program": "dft", "energy_above_hull_meV_per_atom": 77, "magnetic_order": "antiferromagnetic"}, "notes_on_the_results": {"notes": ["In the calculated order, spins are opposed in all of the Fe–Mn pairs at 3.63 Å and in all at 4.85 Å. The real crystal's pattern can be another.", "It isn't an altermagnet, since a translation takes one spin's atoms to the other's, which makes the two spins' bands the same at every k-point. None of the orders that were searched is one.", "The remaining notes are on the crystal's structure and ground state.", "The crystal's relaxation moved far from the starting structure.", "The ground state's band edges weren't searched for again with spin–orbit coupling, so its gap with that may be too wide."]}}